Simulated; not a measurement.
{"property": "capture of carriers at a defect's level", "host": "bixbyite In₂O₃", "formula": "In2O3", "space_group": "Ia-3", "defect": "Sn on a site of In next to an interstitial O", "symbol": "Sn_In–O_i", "level": "(+1/0)", "lies_on": "site 2 of In's 2 kinds (6 O at a mean 2.19 Å in the crystal)", "method": "Every value is calculated by DFT, and not measured, in our plane-wave PAW DFT code. Each is under its method's name: the screened hybrid HSE06; DD-r²SCAN, which is r²SCAN with a share of 1/ε∞ = 0.232 of unscreened exact exchange; the middle-range hybrid HISS; or plain r²SCAN, whose gap is too narrow. The cell has 160 sites, on r²SCAN's lattice, with one mean-value k-point and smooth cutoffs centred on 510 eV (HSE06 and HISS) and 540 eV (DD-r²SCAN and r²SCAN). Each charge's start came from a search of many sites, shapes and spins in r²SCAN and HSE06, on an earlier build. HSE06 relaxed those starts. To find two states that a downhill path joins, one charge's structure is then given the other charge and relaxed. Each method relaxed both states at those spins, and followed each along the line through the minima, with closed shells kept unpolarised. Lower electronic states were searched for at both minima's structures, and not at the other points. The points take a looser SCF tolerance than the default, which moved a test's energy by under 0.2 meV. Where the carrier leaves its orbital on the defect, the difference of the two curves is extended as a straight line. Levels have Kumagai and Oba's correction (Phys. Rev. B 89, 195205), and count from that method's own band edges. The ions beyond the cell are added, as a second vibration that a point charge displaces, to the relaxation energies, Huang–Rhys factors, light, barriers and cross-sections. Cross-sections follow Alkauskas, Yan and Van de Walle (Phys. Rev. B 90, 075202), on each method's anharmonic curves. All take HSE06's electron–phonon coupling with the bands within 26 meV of the edge, uncorrected for the cell's charge, and a point charge's Sommerfeld factor at HSE06's harmonic mean mass. That analysis is by our own code. There is no spin–orbit coupling, dispersion term, vibrational entropy or narrowing of the gap by vibrations.", "lab_check": {"result": "This kind missed most of the marks that were set before it was compared with measurements. Only its levels passed. The figures are HSE06's, mostly for Si, Ge and GaN, and no gate oxide or silicon nitride was checked.", "levels": "Passed in HSE06 and DD-r²SCAN, and missed in the other two. 55 of 57 were found, and missed by 0.13 eV on average (10% of the gap), and by up to 0.67. DD-r²SCAN's missed by 0.13, HISS's by 0.18 and r²SCAN's by 0.28. Differences within a host missed by 0.14 eV, which is 90% of their mean size, though those over 0.2 eV had the right sign in 93% of pairs. The only three in oxides (Ga₂O₃ and ZnO) were all about 0.4 eV too shallow (34 to 71% of their depth). HSE06's gaps of GaN and AlN are 8% too narrow, and the other hybrids' 5 to 16% too wide. Oxides' gaps may be further off.", "relaxation_energies": "Missed. 20 were too large by 0.17 eV on average (53% of the measured mean), as an offset and not a factor, and the other hybrids' were larger still. In GaN about 0.07 eV of that comes from how the measured ones are defined. Changes within a host were good to 28%, and those over 0.1 eV had the right sign in 96% of pairs. Ten phonon energies were 37% too low, largely as they leave out the ions beyond the cell.", "light": "Missed. All 16 energies were too low, by 0.45 eV on average (17%; DD-r²SCAN's missed by 12% and HISS's by 11%) and by up to 1.3 in ZnO, though changes over 0.2 eV within a host all had the right sign. Ten widths in GaN were within 11% on average, but their order was unreliable.", "cross_sections": "Missed badly. 30 of 44 got a value. The 16 that release under three times their relaxation energy were off by a median factor of 10, and by up to 10⁵. The other 14 were off by a median factor of about 6,000, and by up to 10¹⁰ or more, nearly all too low, as were all 7 at attractive centres.", "barriers": "Missed. The cross-sections' own had a value for only 11, which missed by 0.02 eV on average, or as much as their size. Of the 16 classical barriers on the curves, 8 were under 0.1 eV, and the rest were 0.12 to 2.3 eV. So a high barrier or a small cross-section here doesn't show that the real capture is slow."}, "known_error": "A random sample, of 69 levels of 25 defects, was repeated in HSE06 in a cell about twice as large, at one k-point. In gaps over 2 eV the levels moved by 0.3% of the gap on average, the relaxation energies by 1.5% of their mean and the barriers by 5% of theirs. In narrower gaps those were 1.3%, 7% and 27%, the last mostly in a few cases. Cross-sections typically moved under twofold, but at worst by over 10⁵ (in Ge). By the later, fuller set of those repeats, about one in nine distances between the minima, and one in seven Huang–Rhys factors, moved by 10% or more. Searching 26 crossings in all coordinates changed their barriers by about 20% of their mean, and lowered 5 by over 0.1 eV. In a small cell, VASP's HSE06 repeated 172 sums of the two relaxation energies to 0.3% of their mean in the wider gaps, and to 0.5% in the narrower. In one more it ended in another electronic state, and was 55% higher. A barrier that rests on an extended curve is rough. Searching 61 defects again, with three times the random moves, found a lower state at 7 of their 183 stable charges (4%).", "definitions": "Q is the mass-weighted distance along the straight line from the higher charge's minimum (x = 0) to the lower's (x = 1). A charge's relaxation energy is its energy at the other's structure above its own minimum. Its phonon energy is from the cell's curvature along Q about that minimum, and its Huang–Rhys factor counts the phonons in its relaxation. A barrier on the curves is the least classical energy at which the two states meet, with the carrier at its band's edge. Tunnelling or a crossing off the line can make a real activation energy far lower, and a repulsive centre's field adds to it. Marcus's is (released − λ)²/4λ, for the mean relaxation energy λ, where the two are within twofold. A capture is inverted if it releases more than the final charge's relaxation energy. Light's energies are vertical ones, between the level and that band's edge. They're given where they lie in the gap and both charges keep the carrier on the defect, and don't show that it glows. A width is at half height, for a Gaussian. It takes one vibration along the line for all those in the cell, and so is narrower than they would give wherever soft and stiff ones both take part. A cross-section is for direct capture by many phonons alone, into one final structure, and is the coefficient over √(3kT/m), with the density-of-states mass. It leaves out capture through excited or hydrogen-like states, other vibrations, Auger capture and light, so a real one can be far larger. The carrier is taken to be in its band, though many oxides trap holes by themselves. A host's atom between the sites, with an empty site beside it, has sometimes just swung aside by about 1 Å, with its bonds whole. A small v is a vacancy.", "notes_with_values_in_HSE06_unless_they_name_another_method": ["In this host HSE06 traps a hole with no defect, about 0.12 eV from its band's edge. So a defect binds one only by as much as its level is deeper than that.", "Some of these results are doubtful; see the notes after them."], "band_gap_eV": {"HSE06": 2.6, "DD-r²SCAN": 3.52, "HISS": 3.55, "r²SCAN": 1.67}, "level_above_valence_band_eV": {"HSE06": 2.33, "DD-r²SCAN": 2.65, "HISS": 2.91, "r²SCAN": 1.32}, "distance_between_the_minima_u½Å": {"HSE06": 4.15, "DD-r²SCAN": 4.07, "HISS": 4.06, "r²SCAN": 4.43}, "longest_move_of_an_atom_Å": {"HSE06": 0.68, "DD-r²SCAN": 0.67, "HISS": 0.68, "r²SCAN": 0.71}, "part_of_each_relaxation_energy_from_ions_beyond_the_cell_eV": 0.22, "states": [{"charge": 1, "net_spin_μB": 0, "structure_in_HSE06": "One O lies between the sites, with 1 O at 1.46 Å, 1 Sn at 2.11 Å and 1 In at 2.12 Å. One Sn lies on a 6-fold site of In, with 7 O at 2.06 to 2.19 Å. Those two atoms are 2.11 Å apart. Of the host's other atoms, these have drawn apart: In–O from 2.21 to 2.98 Å.", "relaxation_energy_eV": {"HSE06": 2.69, "DD-r²SCAN": 2.82, "HISS": 3.28, "r²SCAN": 1.82}, "phonon_energy_meV": {"HSE06": 59, "DD-r²SCAN": 60, "HISS": 66, "r²SCAN": 50}, "Huang_Rhys_factor": {"HSE06": 45.0, "DD-r²SCAN": 46.0, "HISS": 50.0, "r²SCAN": 35.0}}, {"charge": 0, "net_spin_μB": 1, "structure_in_HSE06": "One O lies between the sites, with 1 Sn at 2.04 Å, 2 In at 2.10 to 2.53 Å and 4 O at 2.14 to 2.69 Å. One Sn lies on a 6-fold site of In, with 7 O at 2.04 to 2.22 Å. Those two atoms are 2.04 Å apart. Of the host's other atoms, these have drawn apart: In–O from 2.21 to 2.87 Å.", "relaxation_is_a_rough_one_from_an_extended_curve_in": "HSE06, DD-r²SCAN, HISS and r²SCAN", "relaxation_energy_eV": {"HSE06": 3.17, "DD-r²SCAN": 3.31, "HISS": 3.87, "r²SCAN": 2.54}, "phonon_energy_meV": {"HSE06": 35, "DD-r²SCAN": 36, "HISS": 37, "r²SCAN": 31}, "Huang_Rhys_factor": {"HSE06": 87.0, "DD-r²SCAN": 88.0, "HISS": 100.0, "r²SCAN": 77.0}}], "electron_capture": {"reaction": "Sn_In–O_i(+1) + e⁻ → Sn_In–O_i(0)", "centre": "attractive", "energy_released_eV": {"HSE06": 0.27, "DD-r²SCAN": 0.86, "HISS": 0.64, "r²SCAN": 0.35}, "barrier_rests_on_an_extended_curve_in": "HSE06, DD-r²SCAN and r²SCAN", "Marcus's_barrier_eV": {"HSE06": 0.6, "DD-r²SCAN": 0.4, "HISS": 0.6, "r²SCAN": 0.38}, "no_cross_section": "No usable electron–phonon coupling was obtained."}, "hole_capture": {"reaction": "Sn_In–O_i(0) + h⁺ → Sn_In–O_i(+1)", "centre": "neutral", "energy_released_eV": {"HSE06": 2.33, "DD-r²SCAN": 2.65, "HISS": 2.91, "r²SCAN": 1.32}, "barrier_on_the_curves_eV": {"HSE06": 0.04, "DD-r²SCAN": 0.01, "HISS": 0.03}, "Marcus's_barrier_eV": {"HSE06": 0.03, "DD-r²SCAN": 0.01, "HISS": 0.03, "r²SCAN": 0.09}, "no_cross_section": "No usable electron–phonon coupling was obtained."}, "agreement_between_methods": {"the_level_lies": {"in the gap's upper half": "HSE06, DD-r²SCAN, HISS and r²SCAN"}, "the_lower_barrier_on_the_curves_is": {"the hole's": "HSE06, DD-r²SCAN, HISS and r²SCAN"}, "the_electron's_capture_is": {"not inverted": "HSE06, DD-r²SCAN, HISS and r²SCAN"}, "the_hole's_capture_is": {"not inverted": "HSE06, DD-r²SCAN, HISS and r²SCAN"}, "range_of_λ_among_the_hybrids_as_percent_of_its_mean": 20}, "atoms_in_HSE06": {"orbital_that_takes_the_carrier": "By Löwdin's projections at x = 0.5 and one k-point, which can make like atoms differ, it has 46% on O1 (mostly p) and 39% on O2 (mostly p), and 2% on the half of the atoms that is furthest from the defect.", "bonds_and_near_distances_that_change_most_Å_from_+1_to_0": ["In3–O1 3.292 → 2.528", "O2–O1 1.464 → 2.136", "O5–Sn1 2.107 → 2.223", "O2–Sn1 2.188 → 2.079", "In2–O2 2.242 → 2.160", "O7–Sn1 2.121 → 2.202"], "columns": "atom | place at x = 0, in Å from the defect's middle | move to x = 1, in Å | moments at x = 0 and 1, in μB | Bader charges likewise", "nearest_atoms": ["O1 | 0.79 0.69 0.13 | -0.18 0.26 -0.60 | 0.00 0.56 | -0.71 -0.97", "Sn1 | -0.79 -0.69 -0.13 | 0.11 0.08 0.04 | 0.00 0.00 | 2.60 2.59", "O2 | 0.67 -0.07 1.38 | -0.01 0.00 0.03 | 0.00 0.34 | -0.75 -1.12", "O3 | 0.76 -1.64 -1.10 | 0.06 -0.03 0.01 | 0.00 -0.01 | -1.31 -1.32", "O4 | -1.93 -2.03 -1.22 | 0.07 0.04 0.03 | 0.00 0.00 | -1.31 -1.31", "O5 | -1.45 0.64 -1.63 | -0.12 0.03 -0.06 | 0.00 0.02 | -1.31 -1.30", "O6 | -1.85 0.70 1.07 | -0.04 0.01 0.00 | 0.00 0.00 | -1.30 -1.31", "O7 | -1.41 -1.97 1.44 | 0.00 0.00 0.02 | 0.00 0.00 | -1.31 -1.31", "In1 | 2.39 2.07 0.22 | -0.10 -0.09 0.01 | 0.00 0.00 | 1.99 2.00", "O8 | 0.86 3.04 1.56 | -0.01 -0.01 -0.01 | 0.00 0.00 | -1.31 -1.31", "In2 | -0.30 1.57 2.56 | 0.01 -0.05 -0.04 | 0.00 0.00 | 1.99 1.98", "O9 | 1.29 3.10 -1.26 | 0.07 0.11 0.00 | 0.00 0.03 | -1.30 -1.29", "In3 | -0.29 2.25 -2.56 | 0.04 -0.03 0.08 | 0.00 0.01 | 1.98 1.99"]}, "curves_in_HSE06": {"columns": "x | Q in u½Å | the cell's energy in eV above its own minimum, of Sn_In–O_i(+1) | of Sn_In–O_i(0). Brackets mark a point that the curve leaves out, as one charge's electrons are changing their state there or before it, and a dash one that wasn't obtained.", "points": ["-0.48 | -1.98 | 2.653 | (3.372)", "-0.38 | -1.56 | 1.445 | (2.166)", "-0.27 | -1.10 | 0.637 | (1.360)", "-0.16 | -0.67 | 0.213 | (0.938)", "0.00 | 0.00 | 0.000 | (0.725)", "0.17 | 0.69 | 0.160 | (0.883)", "0.33 | 1.38 | 0.544 | (1.203)", "0.50 | 2.07 | 1.040 | 0.755", "0.67 | 2.77 | 1.565 | 0.312", "0.83 | 3.46 | 2.053 | 0.073", "1.00 | 4.15 | 2.464 | 0.000", "1.23 | 5.09 | 2.904 | 0.124", "1.50 | 6.24 | (3.318) | 0.573", "1.85 | 7.69 | – | (1.456)", "2.05 | 8.49 | – | (2.916)"]}, "host_crystal": {"primitive_cell_Å": ["5.0785 5.0785 5.0785", "5.0785 -5.0785 -5.0785", "-5.0785 5.0785 -5.0785"], "supercell_matrix": [[-1, 1, 0], [-1, -1, -2], [-1, -2, -1]], "nearest_image_Å": 14.4, "means_over_directions_in_r²SCAN": {"optical_permittivity": 4.31, "static_permittivity": 10.5, "mean_longitudinal_optical_phonon_meV": 70}, "masses_of_one_band_and_valley_in_HSE06": {"electron": {"density_of_states": 0.22, "harmonic_mean": 0.22}, "hole": {"density_of_states": 5.0, "harmonic_mean": 4.4}}}, "notes_on_the_results": {"notes_with_values_in_HSE06_unless_they_name_another_method": ["This Sn_In–O_i(+1) lies 0.15 eV above the lowest that was found at that charge, and so is metastable. The level between the two charges' lowest states is at 2.48 eV from the valence band's edge.", "At the other charge's structure Sn_In–O_i(+1) has a lower electronic state than the one whose values are given: by 0.26 eV in HSE06 (net spin 2 μB), 0.51 eV in DD-r²SCAN (net spin 2 μB), 0.60 eV in HISS (net spin 2 μB) and 0.22 eV in r²SCAN (net spin 2 μB).", "Sn_In–O_i(0) is never the lowest charge (a negative U), by at least 0.42 eV: +1 and -1 are equal at 2.06 eV from the valence band's edge.", "In HSE06, DD-r²SCAN, HISS and r²SCAN an atom moves by over 0.6 Å, so one straight vibration describes the change only roughly."]}, "run_times": ["HSE06 relaxation and search for lower electronic states in our DFT code, 4 runs (161 atoms): 25 to 37 s each on one H100.", "HSE06 in our DFT code: both charges' relaxations, the points of both curves, and the searches for lower electronic states (161 atoms): 312 s on one H100.", "HSE06 relaxation of the perfect supercell, and band edges in the primitive cell, in our DFT code (160 atoms): 18 s on one H200.", "DD-r²SCAN in our DFT code: both charges' relaxations, the points of both curves, and the searches for lower electronic states (161 atoms): 396 s on one H100.", "DD-r²SCAN relaxation of the perfect supercell, and band edges in the primitive cell, in our DFT code (160 atoms): 17 s on one H100.", "HISS in our DFT code: both charges' relaxations, the points of both curves, and the searches for lower electronic states (161 atoms): 372 s on one H100.", "HISS relaxation of the perfect supercell, and band edges in the primitive cell, in our DFT code (160 atoms): 38 s on one H200.", "r²SCAN in our DFT code: both charges' relaxations, the points of both curves, and the searches for lower electronic states (161 atoms): 1,620 s on 32 vCPUs (AMD EPYC 9755).", "r²SCAN relaxation of the perfect supercell, and band edges in the primitive cell, in our DFT code (160 atoms): 28 s on 32 vCPUs (AMD EPYC)."]}